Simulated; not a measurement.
{"formula": "Mn2AuGe2", "space_group": "Pmma", "property": "relaxed structure and formation energy", "method": {"name": "r²SCAN", "program": "dft", "known_error": "On magnetic metals in our tests, it missed measured formation enthalpies by 0.08 eV per atom and volumes by 2% on average. Its competing phases and elements may have used any of our builds. Put on one zero, their energies agreed within 0.13 meV per atom in nine of ten, but about one magnetic run in fifty ended in another state."}, "notes": ["A learned potential took the relaxation's first steps, and DFT finished it. No distortion of lower symmetry was looked for, except any that an order of spins or orbitals brings, so the crystal may be unstable against one.", "The values with spin–orbit coupling rest on a further run, with no atom moved and the spins started along c. All the others leave it out.", "The hull is built from a list of measured and predicted phases of these elements, in the same method. Most of those were relaxed by a learned potential and then loosely by DFT, which in a few left the potential's cell as it was.", "In our tests the cohesive energies of 22 transition metals missed by 0.4 eV per atom on average, and a compound carries its elements' errors in proportion.", "The states at the Fermi level are averaged over about 0.1 eV.", "A label such as Mn1 counts that element's sites, in the structure's order.", "The formation energy is relative to antiferromagnetic δ-Mn (lower in r²SCAN than its usual form), fcc Au and diamond Ge.", "Our list of phases has no other structure of this formula, so none was compared.", "r²SCAN can give a metal moments that are too large, or that the real one lacks, and can choose the wrong order.", "r²SCAN's large moments on Mn made several metals' volumes over 5% too large in our tests."], "caution": "Some of these results are doubtful; see the notes after them.", "values": {"formation_energy_eV_per_atom": -0.075, "energy_above_hull_meV_per_atom": 132, "cohesive_energy_eV_per_atom": 3.6, "band_gap_eV": 0.0, "states_at_fermi_level_per_eV_per_atom": 0.37, "unenhanced_sommerfeld_coefficient_mJ_per_K2_per_mol_of_atoms": 0.87, "density_g_per_cm3": 9.19, "volume_Å3_per_atom": 16.34, "magnetic_order": "ferrimagnetic", "kind_of_order_is_decided_in_this_method": true, "net_moment_μB_per_formula_unit": 3.13, "formation_energy_with_spin_orbit_eV_per_atom": -0.08, "band_gap_with_spin_orbit_eV": 0.0, "states_at_fermi_level_with_spin_orbit_per_eV_per_atom": 0.37, "dimensions_of_bonding": 3, "is_polar": false, "nearest_neighbours_Å": {"Mn–Ge": 2.58, "Au–Au": 2.68}, "neighbours": {"Mn1": "6 Ge at 2.58 Å and 4 Mn (2 at 2.68 and 2 at 2.74 Å)", "Mn2": "5 Ge (2 at 2.68, 2 at 2.69 and 1 at 2.70 Å), 2 Mn at 2.74 Å and 4 Au at 2.79 Å", "Au": "2 Au at 2.68 Å, 4 Mn at 2.79 Å and 6 Ge (4 at 2.87 and 2 at 3.24 Å)", "Ge1": "5 Mn (2 at 2.58, 2 at 2.68 and 1 at 2.70 Å) and 4 Au at 2.87 Å", "Ge2": "6 Mn (4 at 2.58 and 2 at 2.69 Å), 2 Ge at 3.02 Å and 2 Au at 3.24 Å"}, "lowest_mixture_of_other_formulas": [{"formula": "Mn2Au", "space_group": "I4/mmm", "share_of_atoms": 0.6, "formation_energy_eV_per_atom": -0.344, "structure_is_from": "the Materials Project"}, {"formula": "Ge", "share_of_atoms": 0.4}], "energy_above_that_mixture_meV_per_atom": 132}, "structure": {"cell": {"a": 5.356, "b": 4.19, "c": 7.284}, "sites": [["Mn", "2a", 0, 0, 0], ["Mn", "2e", 0.25, 0, 0.3275], ["Au", "2d", 0, 0.5, 0.5], ["Ge", "2e", 0.25, 0, 0.6978], ["Ge", "2f", 0.25, 0.5, 0.0953]], "relaxed_in": "r²SCAN", "before_relaxation": {"source": "a calculated one from the Open Quantum Materials Database", "space_group": "Pmma", "cell": {"a": 5.307, "b": 4.158, "c": 6.993}, "sites": [["Mn", "2a", 0, 0, 0], ["Mn", "2e", 0.25, 0, 0.3184], ["Au", "2d", 0, 0.5, 0.5], ["Ge", "2e", 0.25, 0, 0.7008], ["Ge", "2f", 0.25, 0.5, 0.096]]}}, "notes_on_the_results": {"notes": ["In its magnetic order, a distortion shifts atoms by up to 0.03 Å, which is averaged out in the structure that is given."]}, "run_times": {"relaxation_and_ground_state": ["The learned potential PET-OMat, first guess at the structure, which DFT may not use (10 atoms): 13 s on 4 vCPUs (AMD EPYC).", "r²SCAN single point, 7 runs (10 atoms, spin-polarised): from 17 s (72 k-points) to 46 s (280 k-points, light settings) on 4 vCPUs (Intel Xeon), summing to 3.9 min.", "r²SCAN single point, 13 runs (spin-polarised): from 7 s (10 atoms, 280 k-points, light settings) to 35 s (20 atoms, 144 k-points, light settings) on 16 vCPUs, summing to 4.7 min.", "r²SCAN relaxation, 4 runs (spin-polarised): from 23 s (10 atoms, 224 k-points, 5 steps) to 58 s (20 atoms, 112 k-points, 6 steps) on 16 vCPUs, summing to 2.2 min.", "r²SCAN single point with band energies (10 atoms, 540 k-points, bands at 250 k-points, spin-polarised): 68 s on 16 vCPUs (AMD EPYC).", "r²SCAN single point with density of states (10 atoms, 120 k-points, 960-point k-mesh for the density of states, spin-polarised): 39 s on 16 vCPUs (Intel Xeon).", "r²SCAN+SOC single point with density of states (10 atoms, 120 k-points, 960-point k-mesh for the density of states): 1.9 min on 16 vCPUs (Intel Xeon).", "Together these used 3.1 vCPU-hours."]}}